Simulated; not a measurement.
{"formula": "BaPb2GeCl8", "space_group": "P2/m", "property": "refractive index and optical absorption", "method": {"name": "r²SCAN+rVV10 by independent particles, moved to HSE06's gap, without excitons, local fields, phonons or spin–orbit coupling", "program": "dft", "known_error": "In our tests on 54 crystals with direct gaps over 1.2 eV, it missed the refractive index measured below the gap by 3% on average, while Abbe numbers were about a quarter too high, and absorption near the edge was often only half the measured."}, "notes": ["If p, d or f levels of Pb form a band edge, spin–orbit coupling mixes them, which can brighten a weak or forbidden transition, though not one that parity forbids, and can shrink the spread between polarisations.", "The onsets share the error of HSE06's gap. In our tests on ten halides of Tl or Pb, HSE06 without spin–orbit coupling missed the measured gap by 0.3 eV on average, either way.", "In our tests on five halides of Tl or Pb, HSE06's gap with the coupling was 0.4 to 1.0 eV narrower than the measured one.", "Coordinates of k are in the reciprocal axes of the conventional cell.", "The remaining notes are on the crystal's structure and ground state.", "Without spin–orbit coupling, the gap in r²SCAN+rVV10 of a halide of Tl or Pb is typically about 10% too narrow.", "With spin–orbit coupling a gap in r²SCAN+rVV10 is usually too narrow, so it needn't be nearer the real one than the gap without."], "caution": "Some of these results are doubtful; see the notes after them.", "values": {"refractive_index_at_long_wavelengths": 2.05, "electronic_permittivity": 4.2, "refractive_index_at_589_nm": 2.12, "refractive_index_at_589_nm_by_polarisation": {"at 24° from c": 2.09, "along b": 2.13, "at 29° from a": 2.14}, "birefringence_at_long_wavelengths": 0.047, "birefringence_at_589_nm": 0.05, "abbe_number": 21, "onset_of_direct_absorption_at_1_per_μm_eV": 4.4, "onset_above_band_gap_eV": 0.15, "onset_of_direct_absorption_at_10_per_μm_eV": 4.74, "direct_absorption_at_589_nm_per_μm": 0, "efficiency_of_an_ideal_solar_cell_0.5_μm_thick_by_direct_absorption_percent": 0.0}, "structure": {"cell": {"a": 6.923, "b": 9.542, "c": 5.107, "beta": 84.95}, "sites": [["Ba", "1a", 0, 0, 0], ["Pb", "2l", 0.5, 0.2632, 0.5], ["Ge", "1b", 0, 0.5, 0], ["Cl", "2m", 0.2585, 0, 0.4833], ["Cl", "2n", 0.2322, 0.5, 0.5332], ["Cl", "4o", 0.2505, 0.2732, 0.0263]], "relaxed_in": "r²SCAN+rVV10", "starting_structure": "a calculated one from the Alexandria database"}, "ground_state": {"method": "r²SCAN+rVV10", "program": "dft", "energy_above_hull_meV_per_atom": 87, "magnetic_order": "none"}, "notes_on_the_results": {"notes": ["Every transition is moved up by 0.61 eV, which makes the least direct gap 4.37 eV, as in HSE06. The band gap in HSE06 is 4.25 eV, and without phonons nothing is absorbed between the two.", "The transition across r²SCAN+rVV10's least direct gap, at the zone-boundary point k = (0.5, 0, 0), is forbidden or nearly so: its Kane energy 2|p|²/m is under 0.01 eV. The first transition at that point whose mean Kane energy is 1 eV or more lies 0.48 eV higher.", "Some polarisation reaches 1 per μm at 4.38 eV, and at 4.61 eV all of them do, a spread of 0.22 eV. The first polarisation lies at 13° from c and the last along b, 90° apart.", "Up to 11 eV, the mean ε₂, smoothed by 0.1 eV, has a peak of 8.6 at 6.3 eV.", "Spin–orbit coupling, which is left out, narrows the least direct gap by 0.51 eV, and may move the onsets by as much.", "The remaining notes are on the crystal's structure and ground state.", "The crystal's relaxation moved far from the starting structure."]}, "run_times": {"this_property": ["HSE06 single point with band energies (12 atoms, 18 k-points, bands at 9 k-points): 22 s on 16 vCPUs (Intel Xeon).", "r²SCAN+rVV10 single point with independent-particle optics (12 atoms, 48 k-points, 24-point k-mesh for the optics, 119 bands, k·p interpolation between the k-points): 88 s on 4 vCPUs (Intel Xeon).", "r²SCAN+rVV10 single point with independent-particle optics (12 atoms, 48 k-points, 1 k-point for the optics, 35 empty bands): 52 s on 4 vCPUs (Intel Xeon).", "Together these used 15 vCPU-minutes."]}}